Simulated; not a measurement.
{"formula": "SrCa2Ga2", "space_group": "P4/mbm", "property": "electric field gradients and quadrupole couplings", "method": {"name": "r²SCAN", "program": "dft", "known_error": "In our tests on 74 crystals, 83 quadrupole couplings of various elements lay typically 10% from the measured ones, and within 25% four times in five, though small ones can be far off."}, "notes": ["The gradients are for atoms at rest. Vzz is the tensor's principal value of largest size. A coupling is the size of eQVzz/h, for the isotope's tabulated quadrupole moment Q (Stone, IAEA, INDC(NDS)-0833, 2021)."], "caution": "Some of these results are doubtful; see the notes after them.", "values": {"sites": {"Sr": {"Vzz_1e21_V_per_m2": 5.51, "asymmetry": 0.0, "isotope": "87Sr", "quadrupole_coupling_size_MHz": 40.6, "highest_NQR_line_MHz": 6.77}, "Ca": {"Vzz_1e21_V_per_m2": 2.26, "asymmetry": 0.31, "isotope": "43Ca", "quadrupole_coupling_size_MHz": 2.23, "highest_NQR_line_MHz": 0.474}, "Ga": {"Vzz_1e21_V_per_m2": -6.58, "asymmetry": 0.84, "Vzz_axis": "at right angles to c (towards a neighbouring Ga)", "isotope": "69Ga", "quadrupole_coupling_size_MHz": 27.2, "highest_NQR_line_MHz": 15.1}}}, "structure": {"cell": {"a": 8.348, "c": 4.306}, "sites": [["Sr", "2a", 0, 0, 0], ["Ca", "4h", 0.1728, 0.6728, 0.5], ["Ga", "4g", 0.3893, 0.8893, 0]], "relaxed_in": "r²SCAN", "starting_structure": "a calculated one from the Alexandria database"}, "ground_state": {"method": "r²SCAN", "program": "dft", "energy_above_hull_meV_per_atom": 82, "magnetic_order": "none"}, "notes_on_the_results": {"notes": ["By Löwdin's projections, Ga's p orbital along the axis of Vzz holds 0.87 electrons, and the two across it 0.84 each on average. These counts move charge from anions to cations, so they compare only between sites with like neighbours, and to about 0.03 electron. In our tests an imbalance of under 0.2 electron followed the gradient poorly.", "At Sr and Ca, a coarser mesh of k-points may change the gradient by up to a quarter, or by 0.04 × 10²¹ V/m² where it is small.", "Where the asymmetry is near 1, Vzz's sign and axis say little."]}, "run_times": {"this_property": ["r²SCAN single point with electric field gradients, 2 runs (10 atoms): 14 s (648 k-points) and 21 s (1,274 k-points) on 16 vCPUs (Intel Xeon).", "r²SCAN single point (10 atoms, 300 k-points): 33 s on 4 vCPUs (Intel Xeon).", "Together these used 12 vCPU-minutes."]}}